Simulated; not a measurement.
{"formula": "Li3PaNp2Te6", "space_group": "C2/m", "property": "magnetic ground state among collinear orders", "method": {"name": "r²SCAN+rVV10", "program": "dft", "known_error": "On compounds of Ce, Yb and the actinides in our tests, it told rightly whether a magnet has a net moment or is an antiferromagnet in 29 of 41, and gave moments to 30 of 43 that have no magnetic order."}, "notes": ["The moments are spins alone, and a site's is that within a sphere whose radius is about 0.4 of its atom's shortest bond.", "A label such as Te1 counts that element's sites, in the structure's order.", "The values with spin–orbit coupling rest on a further run, with no atom moved and the spins started along c. All the others leave it out. A small change in an actinide's spin doesn't show that the coupling matters little.", "The polarisation is averaged over about 0.1 eV.", "Few compounds of Pa have been made, so a missing competing phase is likelier than usual.", "A partly filled 5f shell has several states in r²SCAN, and a calculation can end in one that is up to 0.1 eV per atom above the lowest, with another gap and another ranking of the magnetic orders. In our tests, r²SCAN's volumes for metals with moments on uranium, plutonium or americium ran from 6% too small to 15% too large.", "The moments on protactinium and neptunium are the spins alone, without the orbital moment, which opposes the spin and is usually as large or larger. The real moments on protactinium and neptunium, and their order, may be quite different, and in many such metals they vanish.", "r²SCAN+rVV10 can give a metal moments that are too large, or that the real one lacks, and can choose the wrong order."], "caution": "Some of these results are doubtful; see the notes after them.", "structure": {"cell": {"a": 7.603, "b": 13.137, "c": 7.516, "beta": 109.51}, "sites": [["Li", "2a", 0, 0, 0], ["Li", "4g", 0, 0.3334, 0], ["Pa", "2d", 0, 0.5, 0.5], ["Np", "4h", 0, 0.1681, 0.5], ["Te", "4i", 0.2565, 0, 0.7611], ["Te", "8j", 0.2467, 0.1646, 0.2363]], "relaxed_in": "r²SCAN+rVV10", "starting_structure": "a calculated one from the Alexandria database"}, "values": {"magnetic_order": "ferromagnetic", "kind_of_order_is_decided_in_this_method": false, "net_moment_μB_per_formula_unit": 10.0, "magnetisation_T": 0.33, "site_moments_μB": {"Pa": 1.38, "Np": 3.91, "Te1": -0.04, "Te2": -0.04}, "spin_polarisation_at_fermi_level_percent": 98, "whole_band_gap_of_the_insulating_spin_eV": 1.87, "with_spin_orbit": {"sizes_of_spin_moments_μB": {"Pa": 1.23, "Np": 3.76}, "net_spin_moment_μB_per_formula_unit": 9.66}, "without_it_on_the_same_k_points": {"sizes_of_spin_moments_μB": {"Pa": 1.37, "Np": 3.91}, "net_spin_moment_μB_per_formula_unit": 10.0}, "list_of_orders": [{"order": "parallel spins", "energy_meV_per_magnetic_atom": 0}, {"order": "spins opposed in none of the Np–Np pairs at 4.32 Å, none at 4.41 Å and all of the Np–Pa pairs at 7.50 Å", "energy_meV_per_magnetic_atom": 1.0}, {"order": "spins opposed in half of the Np–Np pairs at 4.32 Å, 1/4 at 4.41 Å and 3/4 of the Np–Pa pairs at 7.50 Å", "energy_meV_per_magnetic_atom": 16.2}, {"order": "spins opposed in all of the Np–Np pairs at 4.32 Å, none at 4.41 Å and half of the Np–Pa pairs at 7.50 Å", "energy_meV_per_magnetic_atom": 27}]}, "ground_state": {"method": "r²SCAN+rVV10", "program": "dft", "energy_above_hull_meV_per_atom": 30}, "notes_on_the_results": {"notes": ["By their coarse meshes of k-points, the list's energies can be several meV off.", "The magnetic order is undecided, since the lowest states are too close to rank with confidence. One of them has opposed spins and no net moment, and the values are for another.", "This is the lowest state found from 13 collinear starts. The list's distances and energies, per Pa or Np atom, are from rougher runs with fewer k-points, on the structure relaxed from parallel spins. With the two compared states relaxed and with the full k-points, the best other state lies 1.2 meV per Pa or Np atom higher. The list leaves out further states, from +21 up.", "It is a half-metal, with its gap in the minority spin. DFT can miss strong correlation in the 5f bands of protactinium and neptunium, so the real states at the Fermi level may be quite different."]}}